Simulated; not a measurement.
{"formula": "MoC", "space_group": "P-6m2", "property": "core-level shift in X-ray photoemission", "of": {"line": "C 1s", "reference": "graphite, in space group 194"}, "method": {"name": "r²SCAN without spin–orbit coupling, with a core electron lifted to the Fermi level on one atom in a supercell of 54 atoms, and the valence electrons relaxed (ΔSCF). Our own script subtracts the reference crystal's result", "program": "VASP 6.6.1", "known_error": "In our tests on 43 lines of metals it missed the measured shifts by 0.3 eV on average, and Pd's and Pt's in intermetallics were about 0.6 too high."}, "notes": ["A positive shift is a higher binding energy than the reference's. The initial-state part is from the level's depth in the ground state, and the screening part is positive where the hole is screened less well than in the reference. Satellites, vibrations and surfaces are left out.", "The level's depth is from the crystal's own cell, and the screening part from two runs of the supercell with the same settings, with the hole and without. There the hole's atom is a species of its own, and the others may have softer PAW files.", "The reference was calculated at its measured structure."], "values": {"binding_energy_from_the_fermi_level_eV": 282.26, "binding_energy_shift_eV": -2.14, "initial_state_part_eV": -0.87, "screening_part_eV": -1.27, "counted_from": "the Fermi level", "reference_counted_from": "the Fermi level"}, "structure": {"cell": {"a": 2.911, "c": 2.817}, "sites": [["Mo", "1a", 0, 0, 0], ["C", "1d", "1/3", "2/3", 0.5]], "relaxed_in": "r²SCAN", "starting_structure": "a calculated one from the Materials Project"}, "ground_state": {"method": "r²SCAN", "program": "our DFT code", "energy_above_hull_meV_per_atom": 0, "magnetic_order": "none"}, "run_times": {"this_property": ["VASP, r²SCAN ground state with its core levels, 2 runs: 23 s (4 atoms, 7,290 k-points) and 58 s (2 atoms, 23×23×23 k-mesh) on 16 vCPUs.", "VASP, r²SCAN ΔSCF core-level binding energy from a ground state and a core-hole run, 2 runs: 4.6 min (54 atoms, 4×4×4 k-mesh) and 6.3 min (96 atoms, 48 k-points) on 16 vCPUs (AMD EPYC).", "Together these used 3.3 vCPU-hours.", "Its runs, timed or not, include those on its reference."]}}